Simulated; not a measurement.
{"formula": "Rb2SrCu3F12", "space_group": "C2/m", "property": "Bader charges", "method": {"name": "r²SCAN, with Bader's analysis of the density", "program": "our DFT code", "known_error": "In our tests on over 100 crystals, our DFT code's and VASP's mean charges of an element differed by 0.01 e in the median, and by about 0.3 e at most, in perchlorates, where our DFT code's match a calculation with all the electrons."}, "notes": ["Sites are numbered by element in the order of the structure's list, and are given only where an element's atoms differ by 0.05 e or more.", "A Bader charge is not an oxidation state: in a salt it's usually smaller, and in an alloy it also counts how the atoms share the space.", "Our own script averages the atoms' charges, and gives any maximum of the density on a bond between two like atoms of a non-metal or metalloid to those atoms.", "Electrons between the atoms, as in an electride, count as an atom's unless the density has a maximum there.", "The remaining notes are on the crystal's structure and ground state.", "A non-collinear magnetic order, of which none was calculated, may be lower.", "Without a U, r²SCAN can turn an insulating oxide or halide with moments into a metal.", "r²SCAN can give a metal moments that are too large, or that the real one lacks, and can choose the wrong order."], "caution": "The crystal's structure or ground state is in some doubt; see the notes after the results.", "values": {"mean_charges_e": {"Rb": 0.93, "Sr": 1.74, "Cu": 1.66, "F": -0.72}, "charges_of_unlike_sites_e": {"Cu1": 1.7, "Cu2": 1.65}, "mean_basin_volumes_Å3": {"Rb": 27.1, "Sr": 16.5, "Cu": 7.4, "F": 14.5}}, "structure": {"cell": {"a": 12.007, "b": 7.435, "c": 7.201, "beta": 123.44}, "sites": [["Rb", "4i", 0.4026, 0, 0.6386], ["Sr", "2a", 0, 0, 0], ["Cu", "2c", 0, 0, 0.5], ["Cu", "4e", 0.25, 0.25, 0], ["F", "4i", 0.1193, 0, 0.4096], ["F", "4i", 0.2655, 0, 0.1034], ["F", "8j", 0.0952, 0.1891, 0.7126], ["F", "8j", 0.1345, 0.2823, 0.0927]], "relaxed_in": "r²SCAN", "starting_structure": "a calculated one from the Alexandria database"}, "ground_state": {"method": "r²SCAN", "program": "our DFT code", "energy_above_hull_meV_per_atom": 1, "magnetic_order": "ferrimagnetic", "kind_of_order_is_decided_in_this_method": false}, "notes_on_the_results": {"notes": ["The remaining notes are on the crystal's structure and ground state.", "The crystal's relaxation began in space group R-3m with 18 atoms in the primitive cell, and didn't keep that symmetry.", "The magnetic order is undecided, since the lowest states are too close to rank with confidence.", "The ground state's Fermi level lies about 0.5 eV above a gap of about 0.4 eV, with 1 electron between them for every 18 atoms."]}, "run_times": {"this_property": ["Our DFT code, r²SCAN single point with Bader charges (18 atoms, 400 k-points, spin-polarised): 2.0 min on 16 vCPUs (Intel Xeon)."]}}